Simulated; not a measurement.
{"formula": "Os2Si3", "space_group": "Pbcn", "property": "doping limits", "method": {"name": "r²SCAN supercells of the charged native defects, at one k-point, corrected for their size, and set against HSE06's band edges", "program": "VASP 6.6.1, with our DFT code for the band edges and the permittivity, and pydefect 0.10.1 for the correction", "known_error": "Where two crystals' limits differed by 0.75 eV or more, the one with the lower value had reached the higher measured carrier density in 26 of 26 p-type pairs, mostly against three oxides, and 36 of 47 n-type ones, and in wide gaps the limits can be too hopeful by 0.7 eV or more."}, "notes": ["A limit is the Fermi level at which the first of these native defects costs nothing, and says nothing of whether a dopant dissolves or is shallow.", "The remaining notes are on the crystal's structure and ground state.", "In an intermetallic compound, boride, carbide or silicide of a transition metal, the gap in r²SCAN can be too wide as well as too narrow."], "caution": "The crystal's structure or ground state is in some doubt; see the notes after the results.", "values": {"host_band_gap_eV": 1.42, "p_type_limit_above_valence_band_eV": 0.24, "n_type_limit_below_conduction_band_eV": 0.07, "growth_for_these_limits": "the best for each doping"}, "structure": {"cell": {"a": 11.188, "b": 8.963, "c": 5.591}, "sites": [["Os", "4c", 0, 0.0374, 0.25], ["Os", "4c", 0, 0.577, 0.25], ["Os", "8d", 0.2449, 0.1871, 0.2377], ["Si", "8d", 0.0742, 0.2048, 0.9427], ["Si", "8d", 0.1324, 0.3965, 0.397], ["Si", "8d", 0.1804, 0.0636, 0.5895]], "relaxed_in": "r²SCAN", "starting_structure": "a calculated one from the Materials Project"}, "ground_state": {"method": "r²SCAN", "program": "our DFT code", "energy_above_hull_meV_per_atom": 0, "magnetic_order": "none"}, "notes_on_the_results": {"notes": ["The limits are from vacancies of Os and Si; the vacancy of a whole Si₂ group; interstitial Os and Si; the antisites Os on Si and Si on Os. Net charges are in brackets, with any spin. The elements' usual charges are no guide here, so each is taken with its electrons paired at growing charges of both signs, up to one that is too great for it, and beyond 4 only as far as its ions' full charges lead. Unpaired electrons are tried where one of those states has a level for them. A listed state needn't be the defect's stable one anywhere in the gap, and at a high charge may include carriers that the host traps beside it. A defect that rebuilds its bonds in a way that wasn't calculated may cost less, which would make a limit too hopeful. No group was calculated as an interstitial. The supercell has 80 atoms, and its images lie 10.6 Å apart. There, at one mean-value k-point, away from Γ, VASP relaxed 194 defect structures with PBEsol, and then, with r²SCAN, each defect's best at each charge that it held. A relaxation stops, often at its first step in the second functional, once it is predicted to gain under 4 meV more in the first or 8 meV in the second, and that gain is counted. One that runs out of steps may have up to 50 meV left. The size correction (after Kumagai and Oba) uses a static permittivity of 43 to 65 by axis.", "Aligned by the mean electrostatic potential, HSE06's valence-band top lies 0.29 eV below r²SCAN's, and its conduction-band bottom 0.16 eV above r²SCAN's, whose gap is 0.97 eV with the supercell's settings. These values leave out spin–orbit coupling, which narrows the ground state's gap by 0.09 eV. The chemical potentials are bounded by the crystal's competing phases, calculated in our DFT code with r²SCAN at 0 K. Any lower form of its own formula is ignored.", "p-type limit: 0.24 eV, counted from the valence-band top into the gap. With the Fermi level there, interstitial Si (4+) costs nothing. By HSE06's edges that is too near the edge to tell whether p-type doping is hindered. This is in the growth that favours p-type doping most, with chemical potentials, counted from the elements at 0 K, of −0.01 eV for Os and −0.74 eV for Si, in equilibrium with solid OsSi from the Materials Project.", "In that growth, with the Fermi level at the valence-band top, the formation energies, in the order in which the donors would pin it, are −0.95 eV for interstitial Si (4+), 0.24 eV for interstitial Os (5+, spin 1/2), 0.53 eV for interstitial Os (4+, spin 1), 0.59 eV for the Os vacancy (2+), 1.00 eV for interstitial Os (3+, spin 1/2), 1.90 eV for Si on Os (5+, spin 1/2), 1.88 eV for Si on Os (4+), 2.19 eV for Os on Si (4+), 3.66 eV for Os on Si (6+), 3.54 eV for Os on Si (5+, spin 1/2), 2.37 eV for Os on Si (3+, spin 1/2), 1.70 eV for interstitial Os (2+), 2.76 eV for Si on Os (3+, spin 1/2), 2.30 eV for Os on Si (2+), 2.34 eV for interstitial Si (2+), 3.21 eV for Si on Os (2+), 1.75 eV for the Os vacancy (+, spin 1/2), 4.14 eV for the Si vacancy (2+), 2.55 eV for interstitial Os (+, spin 1/2), 2.87 eV for Os on Si (+, spin 1/2), 7.33 eV for the Si₂ vacancy (2+), 3.73 eV for the Si vacancy (+, spin 1/2), 4.17 eV for Si on Os (+, spin 1/2) and 6.92 eV for the Si₂ vacancy (+, spin 1/2). Where a defect costs more at a greater charge, by these energies it never takes that charge with the Fermi level in the gap. Interstitial Si (4+) has 4 Si at 2.38 Å and 4 Os at 2.38 to 2.89 Å.", "n-type limit: 0.07 eV, counted from the conduction-band bottom into the gap. With the Fermi level there, the Si vacancy (4−) costs nothing. By HSE06's edges that is too near the edge to tell whether n-type doping is hindered. This is in the growth that favours n-type doping most, with chemical potentials, counted from the elements at 0 K, of −0.18 eV for Os and −0.63 eV for Si, in equilibrium with solid OsSi₂ from the Materials Project.", "In that growth, with the Fermi level at the conduction-band bottom, the formation energies, in the order in which the acceptors would pin it, are −0.30 eV for the Si vacancy (4−), 0.85 eV for the Si vacancy (3−, spin 1/2), 2.39 eV for Os on Si (5−, spin 1/2), 2.43 eV for the Si₂ vacancy (5−, spin 1/2), 2.36 eV for the Os vacancy (4−), 2.42 eV for Os on Si (4−), 1.33 eV for the Si vacancy (2−), 2.90 eV for the Si₂ vacancy (4−, spin 1), 1.52 eV for the Os vacancy (2−), 2.41 eV for the Os vacancy (3−, spin 1/2), 2.65 eV for Os on Si (3−, spin 1/2), 3.56 eV for the Si₂ vacancy (3−, spin 1/2), 4.82 eV for interstitial Os (4−), 5.59 eV for Si on Os (4−), 4.47 eV for interstitial Os (3−, spin 1/2), 2.98 eV for Os on Si (2−), 3.48 eV for interstitial Os (2−), 5.27 eV for Si on Os (3−, spin 1/2), 2.00 eV for the Os vacancy (−, spin 1/2), 4.10 eV for Si on Os (2−), 2.14 eV for the Si vacancy (−, spin 1/2), 4.73 eV for the Si₂ vacancy (2−, spin 1), 5.70 eV for interstitial Si (2−), 3.40 eV for Os on Si (−, spin 1/2), 3.59 eV for interstitial Os (−, spin 1/2), 4.39 eV for Si on Os (−, spin 1/2), 5.28 eV for interstitial Si (−, spin 1/2) and 6.18 eV for the Si₂ vacancy (−, spin 1/2). Where a defect costs more at a greater charge, by these energies it never takes that charge with the Fermi level in the gap. Around the Si vacancy (4−), its 5 nearest Os (at first 2.37 to 2.78 Å away) move about 0.05 Å outwards, and its 4 nearest Si (at first 2.63 to 2.81 Å away) move by 0.1 to 0.5 Å inwards.", "The Os vacancy (4+), the Os vacancy (3+), the Si vacancy (4+), the Si vacancy (3+), the Si₂ vacancy (4+) and the Si₂ vacancy (3+) are left out, since each doesn't hold that charge here, and takes electrons from the valence band or from distant atoms. Interstitial Si (3+), interstitial Si (4−), interstitial Si (3−), Si on Os (6−) and Si on Os (5−) are left out, since each doesn't hold that charge here, and gives electrons to the conduction band or to distant atoms. Whether a defect holds a charge was tested only in PBEsol or r²SCAN, so a state that is left out might be held with the Fermi level between r²SCAN's band edge and HSE06's. Both limits lie beyond r²SCAN's own band edges, so such a state could pin the Fermi level sooner. A hole or an electron in a wide orbital that is made of a band's own states is taken to move with that band's edge from r²SCAN to HSE06. The formation energies above include that change, which is 1.18 eV for the Si vacancy (2+), 0.59 eV for the Si vacancy (+, spin 1/2), 1.76 eV for the Si₂ vacancy (2+), 1.18 eV for the Si₂ vacancy (+, spin 1/2), 0.32 eV for interstitial Si (2+), 0.59 eV for Os on Si (6+), 0.59 eV for Os on Si (5+, spin 1/2), 0.29 eV for Si on Os (5+, spin 1/2), 0.16 eV for the Os vacancy (3−, spin 1/2), 0.29 eV for the Si vacancy (3−, spin 1/2), 0.29 eV for the Si₂ vacancy (2−, spin 1), 0.88 eV for the Si₂ vacancy (−, spin 1/2), 0.32 eV for interstitial Os (4−), 0.16 eV for interstitial Os (3−, spin 1/2), 0.32 eV for interstitial Si (2−), 0.16 eV for interstitial Si (−, spin 1/2), 0.32 eV for Si on Os (4−), 0.16 eV for Si on Os (−, spin 1/2) and 0.16 eV for Si on Os (3−, spin 1/2).", "The remaining notes are on the crystal's structure and ground state.", "Learned potentials relaxed some other structures of this formula and put them higher, and DFT didn't calculate them, so one may still be lower."]}, "run_times": {"this_property": ["Our DFT code, r²SCAN single point (40 atoms, 16 k-points): 29 s on 4 vCPUs (Intel Xeon).", "Our DFT code, HSE06 single point with band energies (40 atoms, 45 k-points, bands at 2 k-points): 3.7 min on 32 vCPUs (AMD EPYC).", "Our DFT code, r²SCAN single point with band energies (40 atoms, 32 k-points, bands at 4 k-points): 13 s on 16 vCPUs (Intel Xeon).", "Our DFT code, r²SCAN DFPT Γ-point phonons, permittivity and Born charges with their ground state (40 atoms, 54 k-points, 200-point k-mesh for the density and further k-points of its own for the field's response): 5.1 min on 16 vCPUs (AMD EPYC).", "pydefect, finite-size charge corrections, 260 runs: 2 to 3 s each on 4 vCPUs, summing to 9.6 min.", "Its runs, timed or not, include those on the perfect crystal, and any on an element, but not those behind its hull of competing phases."]}}